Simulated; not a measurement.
{"material": "amorphous SiO₂/largely crystalline HfO₂ with an oxide layer of 75% Ge and 25% Ta", "family": "dipole layers between amorphous silica and largely crystalline hafnia", "design": {"dopant": "Ta", "codopant": "Ge", "share": 75}, "added_cations_1e14_per_cm2": {"Ge": 5.44, "Ta": 1.81}, "method": "Learned potentials made this structure. NEP89 quenched the two films, and PET-MAD relaxed them, and then, with every mass set to 25 u, melted the middle of the stack at 5000 K, held it at 3200 K for 4.5 ps, cooled it to 1400 K in 9 ps and then to 100 K, and relaxed it. r²SCAN at 500 eV (PAW, Γ point, dipole correction) then relaxed it for up to 12 steps, towards 0.12 eV/Å. Atoms tagged 0 stayed where the potentials put them, and those tagged 2 moved as one body. The undoped stacks' and crystalline oxides' values were calculated beforehand in the DFT code, with the same PAW files. A threshold shift is the vacuum step of a blank, which is the same stack with a layer of HfO₂, less this stack's.", "check_against_measurements": "This method missed its check: for six elements, differences between mean shifts were 0.32 V off, where 0.25 was allowed and predicting no change gives 0.44. That supports a large change's direction, and not its size. The other quantities are unchecked. No measured shift was compared for Ge.", "limits": "There is no silicon channel, gate metal or fixed charge, and the layer was put at the interface by hand. The potentials have no explicit long-range electrostatics. PET-MAD's energies favour large dipoles more than r²SCAN's do, so it probably exaggerates differences between layers. The slab's free faces can set its gap. The melt's height is fixed by an assumed volume for each oxide, which the added thickness mostly repeats.", "note": "This is one small glass. Its step scatters from glass to glass by 0.6 to 1.2 V, depending on the layer, so only the mean of many is a prediction. A state's shares are as the DFT code divides it among the atoms, and another division would give other shares.", "zero_of_the_shifts": "The blank only adds HfO₂ to HfO₂, which should shift nothing, yet its vacuum step lies 0.26 ± 0.05 V from that of the stack with no layer, for an unknown cause. So the zero of these shifts is unsure by about that much, and those from the blank were mostly more negative than the measured ones. This layer's mean shift is negative from the blank and positive from the stack with no layer, so the calculation doesn't show which way it moves a threshold.", "threshold_shift_of_all_cells_V": {"mean": -0.209, "standard_error": 0.072, "cells": 126, "mean_from_the_stack_with_no_layer": 0.06}, "r2SCAN": {"vacuum_step_hafnia_less_silica_eV": -1.945, "slab_gap_eV": 4.07, "highest_filled_state_shares": {"O": 0.96, "Si": 0.02, "Hf": 0.0, "Ta": 0.0, "Ge": 0.02}, "lowest_empty_state_shares": {"O": 0.45, "Si": 0.02, "Hf": 0.12, "Ta": 0.24, "Ge": 0.17}, "threshold_shift_V": 0.326, "largest_force_left_eV_per_angstrom": 0.623, "dopants": {"Ge": {"effective_coordination_number": 4.11, "oxygen_bond_angstrom": 1.76, "share_of_its_oxygens_on_Si": 0.68, "share_of_its_oxygens_on_Hf": 0.09}, "Ta": {"effective_coordination_number": 4.57, "oxygen_bond_angstrom": 1.921, "share_of_its_oxygens_on_Si": 0.0, "share_of_its_oxygens_on_Hf": 0.56}}, "Si_O_Si_bridges": 39, "oxygens_on_one_Si": 18, "O_O_bonds": 0}, "structure_from_the_learned_potentials": {"cell_angstrom": [10.5, 10.5, 30.0], "elements": "O O O O O O Si Si O Si Si O Si Si O O O Si O O O O O Si O Si O O O O O O Si O O Si Si Si O Si O O O O Si O O O Si O O Si Si Si O Si O O O Si O Si O O O Si O O O Si O O O Hf O Hf O O Hf O O O O O Hf Hf O O O O O O Hf O Hf O O O O Hf O O O O O O Hf Hf Hf Hf O O Hf O O O Hf Hf O O O Hf O O O Hf Hf Hf O Hf O O O Hf Hf O O Hf O O O O O Hf O Ta O Ge O Ge Ge O O Ge O O Ge O Ta Ge O O O O O O O O O", "tags": "0100101101011100000011111000011001011101100101010000111000100011111111112112211222121222121121121111222111121211222221222121222221211211121121111111111111111111111111111", "positions_angstrom": [[6.141, 8.973, 7.665], [9.898, 4.628, 12.203], [9.391, 1.949, 9.425], [10.166, 5.298, 6.619], [3.235, 7.972, 11.388], [6.963, 2.756, 8.778], [8.331, 3.199, 9.546], [8.633, 0.668, 17.218], [1.742, 6.793, 5.847], [4.557, 8.6, 10.704], [8.683, 5.002, 7.225], [8.563, 0.328, 11.423], [8.572, 3.784, 12.554], [1.524, 10.272, 13.09], [5.403, 3.307, 6.82], [3.148, 7.397, 8.024], [1.824, 9.548, 8.348], [3.17, 6.574, 6.619], [3.683, 3.306, 8.798], [4.172, 9.455, 9.415], [5.296, 9.527, 11.799], [8.968, 2.438, 13.399], [7.425, 4.532, 13.394], [3.037, 3.786, 10.239], [5.466, 7.373, 10.244], [0.199, 6.823, 6.37], [8.494, 9.266, 6.941], [4.538, 7.1, 5.891], [6.724, 8.22, 5.37], [3.534, 2.716, 11.369], [1.778, 3.94, 13.163], [7.877, 6.436, 7.004], [0.592, 8.653, 8.935], [1.439, 4.056, 10.527], [10.077, 9.801, 9.419], [9.017, 0.414, 9.875], [1.673, 7.693, 11.633], [4.4, 9.902, 13.087], [7.638, 0.006, 9.18], [5.917, 5.031, 13.079], [7.691, 6.952, 17.093], [3.407, 5.007, 6.871], [8.854, 4.558, 8.799], [1.401, 6.241, 12.202], [5.357, 8.448, 6.308], [4.838, 3.896, 13.486], [4.016, 9.436, 6.65], [1.087, 8.773, 12.694], [8.147, 7.855, 6.159], [7.968, 3.675, 6.54], [6.979, 1.038, 6.832], [7.304, 10.127, 7.653], [6.23, 2.166, 17.628], [5.124, 5.808, 10.242], [3.95, 8.647, 14.012], [4.506, 4.257, 7.787], [0.11, 7.644, 7.772], [5.345, 5.358, 8.7], [5.521, 6.319, 13.925], [3.329, 9.028, 8.099], [9.567, 7.525, 5.392], [6.842, 2.643, 7.168], [7.984, 3.366, 11.101], [3.231, 0.651, 16.44], [5.178, 0.397, 14.084], [2.14, 1.354, 15.406], [3.612, 5.29, 10.541], [4.922, 2.172, 18.593], [5.982, 5.217, 11.46], [0.982, 4.712, 11.978], [8.085, 9.742, 16.581], [0.54, 0.855, 12.393], [10.466, 3.551, 24.628], [3.593, 8.987, 19.251], [7.015, 5.406, 21.071], [10.465, 10.242, 23.103], [5.215, 9.124, 22.815], [4.898, 7.425, 18.61], [5.167, 6.407, 20.47], [5.214, 6.402, 22.616], [5.216, 3.872, 22.806], [6.963, 3.552, 24.625], [5.33, 9.998, 19.003], [8.715, 9.127, 22.81], [5.268, 1.075, 20.438], [6.965, 4.99, 23.096], [10.467, 6.358, 24.568], [10.463, 1.108, 24.58], [6.813, 2.418, 20.552], [1.714, 9.122, 22.811], [0.178, 5.215, 21.02], [3.375, 5.138, 20.927], [1.714, 7.65, 24.2], [3.488, 7.707, 20.784], [3.492, 3.787, 19.249], [8.716, 3.877, 22.814], [3.371, 4.434, 17.299], [0.117, 7.796, 20.449], [8.802, 5.55, 19.258], [6.682, 8.438, 18.225], [5.222, 1.151, 22.619], [8.715, 6.404, 22.613], [3.462, 8.798, 24.63], [6.979, 10.447, 21.026], [1.076, 6.025, 16.169], [1.478, 2.691, 19.346], [7.315, 4.083, 19.537], [1.715, 2.403, 24.204], [8.61, 7.02, 20.558], [5.214, 7.651, 24.203], [9.974, 4.31, 17.44], [6.729, 7.693, 20.205], [10.467, 4.988, 23.097], [3.465, 6.355, 24.572], [1.719, 6.399, 22.614], [10.463, 8.799, 24.627], [3.465, 10.236, 23.102], [0.099, 9.012, 18.809], [6.964, 6.358, 24.571], [6.965, 8.8, 24.628], [8.716, 1.156, 22.619], [1.856, 1.082, 20.486], [1.717, 3.87, 22.81], [9.221, 7.499, 14.914], [3.466, 3.549, 24.627], [3.466, 4.988, 23.097], [8.714, 7.654, 24.198], [5.216, 2.404, 24.201], [3.467, 1.107, 24.571], [8.56, 0.981, 20.364], [1.711, 1.15, 22.622], [2.157, 7.653, 18.478], [10.217, 7.718, 17.419], [6.965, 10.242, 23.104], [0.054, 4.129, 19.323], [10.429, 0.224, 20.901], [1.793, 5.266, 18.951], [8.715, 2.404, 24.205], [5.291, 9.111, 16.445], [9.113, 2.867, 19.864], [6.969, 1.109, 24.579], [3.525, 10.332, 20.938], [1.866, 10.159, 19.025], [1.778, 6.573, 20.521], [9.436, 4.681, 15.135], [2.614, 6.146, 17.116], [3.923, 6.892, 16.01], [4.844, 0.224, 15.802], [9.062, 10.19, 14.106], [9.351, 0.839, 12.853], [3.339, 3.164, 13.064], [8.572, 8.773, 19.261], [5.316, 4.738, 19.353], [5.114, 7.708, 14.941], [1.054, 2.412, 15.988], [5.945, 1.505, 16.215], [10.001, 3.27, 15.997], [3.017, 0.056, 12.539], [9.421, 6.343, 16.376], [8.212, 8.945, 14.936], [7.41, 1.087, 18.28], [0.92, 7.764, 10.217], [6.992, 3.562, 17.629], [6.667, 8.513, 14.366], [3.573, 2.297, 20.667], [8.93, 1.862, 16.194], [3.133, 2.073, 14.375], [1.419, 0.074, 14.69], [9.782, 0.398, 18.32]]}, "structure_after_r2SCAN": {"cell_angstrom": [10.5, 10.5, 30.0], "elements": "O O O O O O Si Si O Si Si O Si Si O O O Si O O O O O Si O Si O O O O O O Si O O Si Si Si O Si O O O O Si O O O Si O O Si Si Si O Si O O O Si O Si O O O Si O O O Si O O O Hf O Hf O O Hf O O O O O Hf Hf O O O O O O Hf O Hf O O O O Hf O O O O O O Hf Hf Hf Hf O O Hf O O O Hf Hf O O O Hf O O O Hf Hf Hf O Hf O O O Hf Hf O O Hf O O O O O Hf O Ta O Ge O Ge Ge O O Ge O O Ge O Ta Ge O O O O O O O O O", "tags": "0100101101011100000011111000011001011101100101010000111000100011111111112112211222121222121121121111222111121211222221222121222221211211121121111111111111111111111111111", "positions_angstrom": [[6.141, 8.973, 7.665], [10.185, 4.33, 12.45], [9.391, 1.949, 9.425], [10.166, 5.298, 6.619], [3.298, 7.956, 11.424], [6.963, 2.756, 8.778], [8.344, 3.199, 9.551], [9.643, 0.341, 17.473], [1.742, 6.793, 5.847], [4.597, 8.606, 10.712], [8.683, 5.002, 7.225], [8.747, 0.293, 11.467], [8.734, 3.665, 12.61], [1.784, 10.226, 13.264], [5.403, 3.307, 6.82], [3.148, 7.397, 8.024], [1.824, 9.548, 8.348], [3.17, 6.574, 6.619], [3.683, 3.306, 8.798], [4.172, 9.455, 9.415], [5.442, 9.461, 11.8], [8.9, 2.277, 13.462], [7.722, 4.638, 13.395], [3.181, 3.751, 10.291], [5.497, 7.374, 10.23], [0.199, 6.823, 6.37], [8.494, 9.266, 6.941], [4.538, 7.1, 5.891], [6.724, 8.22, 5.37], [3.822, 2.714, 11.378], [2.207, 4.071, 13.249], [7.877, 6.436, 7.004], [0.592, 8.653, 8.935], [1.598, 3.959, 10.652], [10.077, 9.801, 9.419], [9.029, 0.411, 9.881], [1.731, 7.7, 11.676], [4.688, 9.818, 13.187], [7.638, 0.006, 9.18], [6.218, 5.142, 13.019], [8.921, 6.681, 17.525], [3.407, 5.007, 6.871], [8.854, 4.558, 8.799], [1.382, 6.237, 12.192], [5.357, 8.448, 6.308], [5.173, 4.008, 13.533], [4.016, 9.436, 6.65], [1.245, 8.761, 12.827], [8.147, 7.855, 6.159], [7.968, 3.675, 6.54], [6.979, 1.038, 6.832], [7.304, 10.127, 7.653], [7.21, 1.802, 17.807], [5.225, 5.798, 10.253], [4.344, 8.568, 14.16], [4.506, 4.257, 7.787], [0.11, 7.644, 7.772], [5.345, 5.358, 8.7], [5.801, 6.529, 13.665], [3.329, 9.028, 8.099], [9.567, 7.525, 5.392], [6.842, 2.643, 7.168], [8.14, 3.377, 11.13], [3.913, 0.802, 16.454], [5.652, 0.249, 14.126], [2.781, 1.327, 15.407], [3.729, 5.266, 10.624], [5.967, 1.765, 18.858], [6.202, 5.193, 11.378], [1.208, 4.645, 12.1], [9.031, 9.41, 16.901], [0.722, 0.825, 12.696], [11.729, 3.159, 24.942], [4.838, 8.585, 19.474], [8.249, 4.923, 21.363], [11.727, 9.849, 23.417], [6.478, 8.731, 23.13], [6.231, 7.059, 18.933], [6.433, 6.003, 20.779], [6.477, 6.009, 22.93], [6.478, 3.479, 23.12], [8.226, 3.16, 24.94], [6.582, 9.596, 19.291], [9.977, 8.734, 23.124], [6.499, 0.708, 20.726], [8.227, 4.598, 23.411], [11.73, 5.965, 24.882], [11.725, 0.716, 24.894], [7.986, 2.058, 20.769], [2.977, 8.729, 23.125], [1.354, 4.904, 21.356], [4.61, 4.758, 21.236], [2.977, 7.257, 24.514], [4.741, 7.324, 21.042], [4.696, 3.402, 19.566], [9.978, 3.484, 23.128], [4.511, 4.115, 17.626], [1.41, 7.449, 20.682], [10.042, 5.22, 19.575], [7.985, 8.1, 18.748], [6.485, 0.758, 22.933], [9.978, 6.012, 22.928], [4.724, 8.405, 24.944], [8.216, 10.087, 21.332], [1.899, 5.509, 16.653], [2.708, 2.304, 19.698], [8.553, 3.696, 19.73], [2.978, 2.01, 24.519], [9.964, 6.615, 20.91], [6.477, 7.258, 24.517], [10.799, 3.522, 17.976], [8.038, 7.273, 20.629], [11.73, 4.596, 23.411], [4.728, 5.962, 24.886], [2.982, 6.006, 22.928], [11.726, 8.406, 24.941], [4.727, 9.843, 23.416], [1.298, 8.761, 19.08], [8.227, 5.966, 24.885], [8.228, 8.407, 24.943], [9.979, 0.764, 22.933], [3.125, 0.69, 20.798], [2.979, 3.477, 23.124], [10.126, 7.45, 15.133], [4.729, 3.157, 24.941], [4.728, 4.595, 23.411], [9.977, 7.262, 24.513], [6.479, 2.012, 24.515], [4.73, 0.715, 24.885], [9.807, 0.629, 20.715], [2.974, 0.757, 22.936], [3.411, 7.209, 18.756], [11.418, 7.681, 17.548], [8.228, 9.849, 23.418], [1.25, 3.711, 19.667], [11.688, -0.165, 21.177], [2.93, 4.87, 19.293], [9.978, 2.011, 24.52], [5.564, 9.006, 16.513], [10.339, 2.518, 20.435], [8.232, 0.717, 24.893], [4.776, 9.932, 21.22], [3.12, 9.798, 19.29], [3.026, 6.197, 20.832], [10.128, 4.523, 15.655], [3.582, 5.725, 17.411], [4.679, 6.554, 16.165], [5.449, 0.137, 15.88], [9.144, 10.0, 14.142], [9.495, 0.728, 12.955], [3.719, 3.223, 13.058], [9.842, 8.441, 19.672], [6.529, 4.343, 19.658], [5.57, 7.654, 15.072], [1.852, 2.493, 16.002], [6.779, 1.155, 16.407], [10.708, 3.006, 16.322], [3.268, -0.072, 12.66], [10.471, 6.283, 16.536], [8.865, 8.7, 15.225], [8.431, 0.802, 18.482], [0.957, 7.841, 10.267], [7.991, 3.19, 17.845], [7.399, 7.813, 15.117], [4.814, 1.93, 21.023], [9.874, 1.423, 16.3], [3.619, 1.954, 14.199], [1.907, 0.035, 14.869], [10.813, 0.102, 18.582]]}, "run_times": ["melt and quench of 2 cells with the learned potential PET-MAD, 64 runs (169 atoms): 2,138 to 6,758 s each on 4 vCPUs (AMD EPYC, Intel Xeon).", "r²SCAN relaxation, 127 runs (169 atoms): 109 to 902 s each on 16 vCPUs (AMD EPYC, Intel Xeon).", "HSE06 single point, 4 runs (169 atoms): 449 to 876 s each on 16 vCPUs (AMD EPYC, Intel Xeon)."]}